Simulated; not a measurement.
{"formula": "La3LuSe6", "space_group": "Pnnm", "property": "relaxed structure and ground state", "method": {"name": "PBE0", "program": "dft", "in_general": "The crystal is relaxed with density functional theory in a plane-wave PAW code, using PBE0, a hybrid functional with a quarter of exact exchange, with spin. DFT starts from a learned potential's guess (PET-MAD or PET-OMat) where that lies near the starting structure, and from the starting structure too where the guess goes far. A few collinear magnetic orders are tried wherever a moment survives, and the relaxation keeps the starting symmetry unless such an order lowers it. All this is at 0 K, for perfectly ordered crystals, without zero-point energy, spin–orbit coupling, a Hubbard U or long-range dispersion forces. Here r²SCAN relaxes each crystal first and searches its magnetic orders. PBE0 then relaxes it again on a coarser k-mesh, and its energy is corrected to the usual mesh by the change that r²SCAN shows between the two. In HSE06, where we tested it, that leaves an error of about 2 meV per atom in an insulator, and up to 20 in a metal. Where both functionals give a crystal no moments and a gap of over 0.15 eV, and r²SCAN shows that the coarser mesh displaces its structure, that is corrected in the same way.", "caveats": ["PBE0 is meant for wide gaps. In our tests, those that it put under 5 eV were 0.5 eV too wide on average, though ZnO's and AgCl's were a little too narrow."]}, "values": {"volume_Å3_per_atom": 27.29, "density_g_per_cm3": 6.48, "formation_energy_eV_per_atom": -2.274, "band_gap_eV": 1.72, "least_direct_gap_eV": 1.72, "magnetic_order": "none"}, "structure": {"cell": {"a": 14.728, "b": 17.734, "c": 4.179}, "sites": [["La", "4g", 0.2489, 0.1015, 0], ["La", "4g", 0.3178, 0.8495, 0], ["La", "4g", 0.4526, 0.2809, 0], ["Lu", "2a", 0, 0, 0], ["Lu", "2c", 0, 0.5, 0], ["Se", "4g", 0.1057, 0.2464, 0], ["Se", "4g", 0.1231, 0.8881, 0], ["Se", "4g", 0.1859, 0.7102, 0], ["Se", "4g", 0.1877, 0.4775, 0], ["Se", "4g", 0.4084, 0.5784, 0], ["Se", "4g", 0.4777, 0.1049, 0]], "relaxed_in": "PBE0", "starting_structure": "a measured one from the Crystallography Open Database", "before_relaxation": {"space_group": "Pnnm", "cell": {"a": 14.62, "b": 17.574, "c": 4.154}, "sites": [["La", "4g", 0.2483, 0.0998, 0], ["La", "4g", 0.3191, 0.8488, 0], ["La", "4g", 0.4509, 0.2814, 0], ["Lu", "2a", 0, 0, 0], ["Lu", "2c", 0, 0.5, 0], ["Se", "4g", 0.105, 0.2457, 0], ["Se", "4g", 0.1255, 0.8902, 0], ["Se", "4g", 0.1866, 0.7102, 0], ["Se", "4g", 0.1875, 0.4764, 0], ["Se", "4g", 0.4091, 0.5785, 0], ["Se", "4g", 0.4767, 0.1051, 0]]}}, "measured": ["Measured at 193 K: a = 14.620 Å, b = 17.574 Å and c = 4.154 Å (Jin et al., Inorganic Chemistry, 2007; COD 4338937). The relaxed volume is 2.3% larger. In the measured cell, the relaxed fractional coordinates put every atom within 0.06 Å of its measured place."], "notes_on_the_results": {"notes": ["Relaxed La₃LuSe₆: space group Pnnm, 40 atoms in the primitive cell, 27.29 Å³ per atom, 6.48 g/cm³", "Neighbours: La1 has 8 Se at 3.00 to 3.37 Å. La2 has 7 Se at 2.95 to 3.14 Å. La3 has 8 Se at 3.04 to 3.23 Å. Lu1 and Lu2 have 6 Se at 2.69 to 2.85 Å [LuSe₆ octahedron, angles 84 to 96°]. Se1 and Se3 have 5 La at 3.00 to 3.32 Å. Se2 has 1 Lu at 2.69 Å and 3 La (1 at 2.95 and 2 at 3.04 Å). Se4 has 1 Lu at 2.79 Å and 4 La (2 at 3.09 and 2 at 3.17 Å). Se5 and Se6 have 2 Lu at 2.82 to 2.85 Å and 3 La at 3.12 to 3.37 Å.", "Formation energy: −2.274 eV per atom, from double hcp La (space group P6_3/mmc), hcp Lu (space group P6_3/mmc, ferromagnetic in the lowest state that our search found in PBE0, unlike the real metal) and trigonal Se (space group P3_121).", "Magnetism: no moments.", "r²SCAN had relaxed the crystal to 27.43 Å³ per atom.", "Band gap (PBE0): 1.72 eV, direct, at Γ. On this structure r²SCAN's gap is 0.77 eV, and direct. PBE0 is meant for wide gaps. In our tests, those that it put under 5 eV were 0.5 eV too wide on average, though ZnO's and AgCl's were a little too narrow."]}, "run_times": {"this_calculation": ["The learned potential PET-MAD, first guess at the structure, which DFT may not use (40 atoms): 10 s on 4 vCPUs (AMD EPYC).", "r²SCAN single point, 4 runs (40 atoms): from 20 s (8 k-points, spin-polarised) to 31 s (48 k-points) on 16 vCPUs (AMD EPYC), summing to 1.8 min.", "r²SCAN single point (40 atoms, 10 k-points): 38 s on 4 vCPUs (AMD EPYC).", "r²SCAN relaxation (40 atoms, 16 k-points, 6 steps): 37 s on 16 vCPUs (AMD EPYC).", "PBE0 relaxation (40 atoms, 10 k-points, 5 steps): 3.7 min on 32 vCPUs (AMD EPYC).", "r²SCAN single point with band energies, 2 runs (40 atoms, 24 k-points): 56 s (bands at 5 k-points) and 1.9 min (bands at 68 k-points) on 16 vCPUs (AMD EPYC).", "PBE0 single point (40 atoms, 6 k-points): 62 s on 32 vCPUs (Intel Xeon).", "Together these used 4.0 vCPU-hours."]}}